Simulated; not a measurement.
{"formula": "RbVO2(IO3)2", "space_group": "P-1", "property": "electric field gradients and quadrupole couplings", "method": {"name": "r²SCAN", "program": "dft", "known_error": "In our tests on 74 crystals, 83 quadrupole couplings of various elements lay typically 10% from the measured ones, and within 25% four times in five, though small ones can be far off."}, "notes": ["The gradients are for atoms at rest. Vzz is the tensor's principal value of largest size. A coupling is the size of eQVzz/h, for the isotope's tabulated quadrupole moment Q (Stone, IAEA, INDC(NDS)-0833, 2021). A site's number counts its element's sites in the structure's order.", "Spin–orbit coupling is left out, which can move the gradients at and beside I. In our tests it moved some heavy elements' by next to nothing, and Bi's in Bi₂Se₃ by over half.", "The remaining notes are on the crystal's structure and ground state.", "In a chromate or an alkali metal's vanadate, the gap in r²SCAN can be too wide, as four were by 15 to 23% in our tests."], "caution": "Some of these results are doubtful; see the notes after them.", "values": {"sites": {"Rb": {"Vzz_1e21_V_per_m2": -2.6, "asymmetry": 0.67, "isotope": "87Rb", "quadrupole_coupling_size_MHz": 8.38, "highest_NQR_line_MHz": 4.49}, "V": {"Vzz_1e21_V_per_m2": -5.82, "asymmetry": 0.67, "isotope": "51V", "quadrupole_coupling_size_MHz": 7.32, "highest_NQR_line_MHz": 1.5}, "I1": {"Vzz_1e21_V_per_m2": -58.3, "asymmetry": 0.22, "Vzz_axis": "at 52° to its shortest bond (to O)", "isotope": "127I", "quadrupole_coupling_size_MHz": 969, "highest_NQR_line_MHz": 288}, "I2": {"Vzz_1e21_V_per_m2": -54.8, "asymmetry": 0.31, "Vzz_axis": "at 50° to its shortest bond (to O)", "isotope": "127I", "quadrupole_coupling_size_MHz": 911, "highest_NQR_line_MHz": 268}, "O1": {"Vzz_1e21_V_per_m2": 14.5, "asymmetry": 0.41, "isotope": "17O", "quadrupole_coupling_size_MHz": 8.98, "highest_NQR_line_MHz": 2.61}, "O2": {"Vzz_1e21_V_per_m2": 14.3, "asymmetry": 0.33, "isotope": "17O", "quadrupole_coupling_size_MHz": 8.87, "highest_NQR_line_MHz": 2.61}, "O3": {"Vzz_1e21_V_per_m2": 14.7, "asymmetry": 0.12, "isotope": "17O", "quadrupole_coupling_size_MHz": 9.07, "highest_NQR_line_MHz": 2.71}, "O4": {"Vzz_1e21_V_per_m2": 13.4, "asymmetry": 0.18, "isotope": "17O", "quadrupole_coupling_size_MHz": 8.29, "highest_NQR_line_MHz": 2.47}, "O5": {"Vzz_1e21_V_per_m2": 14.8, "asymmetry": 0.12, "isotope": "17O", "quadrupole_coupling_size_MHz": 9.17, "highest_NQR_line_MHz": 2.74}, "O6": {"Vzz_1e21_V_per_m2": -3.54, "asymmetry": 0.7, "isotope": "17O", "quadrupole_coupling_size_MHz": 2.19, "highest_NQR_line_MHz": 0.608}, "O7": {"Vzz_1e21_V_per_m2": 3.9, "asymmetry": 0.9, "isotope": "17O", "quadrupole_coupling_size_MHz": 2.42, "highest_NQR_line_MHz": 0.649}, "O8": {"Vzz_1e21_V_per_m2": 12.6, "asymmetry": 0.34, "isotope": "17O", "quadrupole_coupling_size_MHz": 7.81, "highest_NQR_line_MHz": 2.29}}}, "structure": {"cell": {"a": 5.257, "b": 8.072, "c": 9.783, "alpha": 71.81, "beta": 91.01, "gamma": 88.88}, "sites": [["Rb", "2i", 0.2375, 0.3059, 0.4163], ["V", "2i", 0.2641, 0.8658, 0.8025], ["I", "2i", 0.1781, 0.3523, 0.9413], ["I", "2i", 0.2439, 0.8685, 0.2673], ["O", "2i", 0.0131, 0.0289, 0.6595], ["O", "2i", 0.0688, 0.1745, 0.1006], ["O", "2i", 0.1279, 0.5369, 0.1133], ["O", "2i", 0.1774, 0.2353, 0.8097], ["O", "2i", 0.2782, 0.6718, 0.4137], ["O", "2i", 0.304, 0.684, 0.7661], ["O", "2i", 0.424, 0.85, 0.9509], ["O", "2i", 0.5016, 0.0103, 0.671]], "relaxed_in": "r²SCAN", "starting_structure": "a measured one from the Crystallography Open Database"}, "ground_state": {"method": "r²SCAN", "program": "dft", "energy_above_hull_meV_per_atom": 0, "magnetic_order": "none"}, "notes_on_the_results": {"notes": ["By Löwdin's projections, I1's p orbital along the axis of Vzz holds 1.16 electrons, and the two across it 0.83 each on average; I2's p orbital along the axis of Vzz holds 1.14 electrons, and the two across it 0.85 each on average. These counts move charge from anions to cations, so they compare only between sites with like neighbours, and to about 0.03 electron. In our tests such counts followed large changes of a gradient, but not always those of about 10%.", "Where the asymmetry is near 1, Vzz's sign and axis say little."]}, "run_times": {"this_property": ["r²SCAN single point with electric field gradients (24 atoms, 112 k-points): 40 s on 16 vCPUs (Intel Xeon).", "r²SCAN single point (24 atoms, 112 k-points): 27 s on 16 vCPUs (AMD EPYC).", "Together these used 18 vCPU-minutes."]}}